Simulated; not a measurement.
{"formula": "KFe2S3", "space_group": "Cmcm", "property": "band gap", "method": {"name": "HSE06, without phonons or spin–orbit coupling", "program": "dft", "known_error": "In our tests on 44 magnetic insulators of 3d metals, HSE06 missed the measured gap, mostly an edge of absorption, by 0.7 eV on average, and was usually too wide."}, "notes": ["Whether the gap is direct is judged in the zone of the magnetic cell, which is twice as large as the crystal's primitive cell and folds its bands.", "HSE06 can open a false gap in a magnetic chalcogenide, pnictide or intermetallic compound of V, Cr, Fe, Co or Ni that is really a metal, or make a real gap far too wide: in one of our tests three times the measured one.", "The remaining notes are on the crystal's structure and ground state.", "r²SCAN can choose the wrong magnetic order, or give one to a crystal that really has none."], "structure": {"cell": {"a": 9.016, "b": 11.21, "c": 5.464}, "sites": [["K", "4c", 0, 0.1709, 0.25], ["Fe", "8e", 0.352, 0, 0], ["S", "4c", 0, 0.6157, 0.25], ["S", "8g", 0.2199, 0.8877, 0.25]], "relaxed_in": "r²SCAN", "starting_structure": "a measured one from the Crystallography Open Database"}, "values": {"band_gap_eV": 2.38, "gap_type": "indirect", "least_direct_gap_eV": 2.49}, "ground_state": {"method": "r²SCAN", "program": "dft", "energy_above_hull_meV_per_atom": 0, "band_gap_eV": 1.34, "magnetic_order": "antiferromagnetic"}, "run_times": {"this_property": ["HSE06 single point with band energies (24 atoms, 12 k-points, bands at 9 k-points, spin-polarised): 88 s on 16 vCPUs (AMD EPYC)."]}}